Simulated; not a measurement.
{"formula": "TlBiMgBr6", "space_group": "P-31c", "property": "spin–orbit splittings at the band edges", "method": {"name": "r²SCAN with spin–orbit coupling", "program": "dft", "known_error": "In our tests on 11 semiconductors with no atom heavier than tellurium, r²SCAN's split-off energies were typically 5% under the measured ones (in Carrier and Wei, arXiv:cond-mat/0403409), while its gaps are usually too narrow, and its spin splittings have had only one test against measurement (Sakano et al., arXiv:1205.3005)."}, "notes": ["The bands, and so the gap, were made self-consistent with spin–orbit coupling, with no atom moved.", "The crystal has an inversion, which with time reversal keeps every level twofold, so no band's spins are split.", "The remaining notes are on the crystal's structure and ground state.", "Without spin–orbit coupling, the gap in r²SCAN+rVV10 of a compound of Pb, Bi or Po can be far wider than the real one, as it is in PbTe and Bi₂Te₃.", "With spin–orbit coupling a gap in r²SCAN+rVV10 is usually too narrow, so it needn't be nearer the real one than the gap without."], "values": {"r²SCAN_gap_without_the_coupling_eV": 3.31, "r²SCAN_gap_with_the_coupling_eV": 2.3, "valence_top_at": "Γ", "conduction_bottom_at": "Γ", "valence_spin_splitting_meV": 0, "valence_spin_splitting_coefficient_α_eV_Å": 0, "conduction_spin_splitting_meV": 0, "conduction_spin_splitting_coefficient_α_eV_Å": 0}, "structure": {"cell": {"a": 7.17, "c": 13.883}, "sites": [["Tl", "2b", 0, 0, 0], ["Bi", "2c", "1/3", "2/3", 0.25], ["Mg", "2d", "2/3", "1/3", 0.25], ["Br", "12i", 0.0198, 0.3813, 0.6349]], "relaxed_in": "r²SCAN+rVV10", "starting_structure": "a calculated one from the Alexandria database"}, "ground_state": {"method": "r²SCAN+rVV10", "program": "dft", "energy_above_hull_meV_per_atom": 34, "magnetic_order": "none"}, "notes_on_the_results": {"notes": ["Without the coupling, neither edge is a threefold level that lies clear of the other bands, so no split-off energy is given."]}, "run_times": {"this_property": ["r²SCAN single point, 2 runs (18 atoms): 17 s (32 k-points) and 20 s (75 k-points) on 4 vCPUs (Intel Xeon).", "r²SCAN single point with band energies, 3 runs (18 atoms, 32 k-points): from 12 s to 22 s (both of those: bands at 21 k-points) on 16 vCPUs (Intel Xeon), summing to 53 s.", "r²SCAN single point with band energies (18 atoms, 32 k-points, bands at 9 k-points): 23 s on 4 vCPUs (Intel Xeon).", "r²SCAN+SOC single point with band energies (18 atoms, 32 k-points, with a search for the band edges over many further k-points): 17 s on 16 vCPUs (Intel Xeon).", "Together these used 23 vCPU-minutes."]}}